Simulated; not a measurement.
{"formula": "NaLa6OsI12", "space_group": "R-3", "property": "refractive index and optical absorption", "method": {"name": "r²SCAN+rVV10 by independent particles, moved to HSE06's gap, without excitons, local fields, phonons or spin–orbit coupling", "program": "dft", "known_error": "We have no test on magnets, and in our tests on 54 other crystals with direct gaps over 1.2 eV, it missed the refractive index measured below the gap by 3% on average."}, "notes": ["Spin–orbit coupling, which is left out, may change the gap and this spectrum.", "The onsets share the error of HSE06's gap. We have no test on such magnets, and in our tests on 44 magnetic insulators of 3d metals HSE06 missed the measured gap by 0.7 eV on average.", "The remaining notes are on the crystal's structure and ground state.", "With spin–orbit coupling a gap in r²SCAN+rVV10 is usually too narrow, so it needn't be nearer the real one than the gap without.", "r²SCAN+rVV10 can choose the wrong magnetic order, or give one to a crystal that really has none."], "caution": "Some of these results are doubtful; see the notes after them.", "values": {"refractive_index_at_long_wavelengths": 2.4, "electronic_permittivity": 5.76, "refractive_index_at_589_nm": 2.46, "refractive_index_at_589_nm_by_polarisation": {"across c": 2.42, "along c": 2.54}, "birefringence_at_long_wavelengths": 0.059, "birefringence_at_589_nm": 0.124, "abbe_number": null, "onset_of_direct_absorption_at_1_per_μm_eV": 1.15, "onset_above_band_gap_eV": 0.0, "onset_of_direct_absorption_at_10_per_μm_eV": 1.18, "direct_absorption_at_589_nm_per_μm": 6.0, "efficiency_of_an_ideal_solar_cell_0.5_μm_thick_by_direct_absorption_percent": 20.4}, "structure": {"cell": {"a": 16.133, "c": 11}, "sites": [["Na", "3a", 0, 0, 0], ["La", "18f", 0.0455, 0.1621, 0.3481], ["Os", "3b", 0, 0, 0.5], ["I", "18f", 0.0196, 0.5883, 0.1653], ["I", "18f", 0.0515, 0.1829, 0.8368]], "relaxed_in": "r²SCAN+rVV10", "starting_structure": "a measured one from the Crystallography Open Database"}, "ground_state": {"method": "r²SCAN+rVV10", "program": "dft", "energy_above_hull_meV_per_atom": 0, "magnetic_order": "antiferromagnetic"}, "notes_on_the_results": {"notes": ["Every transition is moved up by 0.31 eV, which makes the least direct gap 1.15 eV, as in HSE06. That is also its band gap.", "The transition across r²SCAN+rVV10's least direct gap is weak: its Kane energy 2|p|²/m is 0.02 eV, as a mean over polarisations (0.03 across c and 0.00 along c). That is summed over the 2 transitions within about 0.03 eV of the lowest. The first transition at that point whose mean Kane energy is 1 eV or more lies 1.90 eV higher. But absorption is strong just above that gap, so the transition across the least direct gap doesn't describe the edge.", "Up to 8 eV, the mean ε₂, smoothed by 0.1 eV, has 5 peaks, of which the lowest in energy and the most prominent are 1.4 at 2.4 eV, 5.0 at 3.1 eV, 6.5 at 4.2 eV and 7.3 at 4.9 eV.", "Light of 589 nm lies above the direct gap, so the index there is the real part of a complex one, which we haven't tested and which can change fast with the wavelength. The mean index rises by 0.0793 from 656 to 486 nm, for an Abbe number of 18.1, which doesn't count, since the crystal absorbs at or near those wavelengths.", "Sunlight (AM1.5G) offers 42.6 mA/cm² above the band gap of 1.15 eV, of which a film 500 nm thick on a mirror, with no reflection at its front, absorbs 26.4. With only the radiative loss of a perfect absorber with that gap, a film's efficiency would be 20.4%.", "In a magnet one shift for all transitions is crude, and those within an ion's own shell, which colour many such crystals, are missing. If p, d or f levels of Os and I form a band edge, spin–orbit coupling mixes them, which can brighten a weak or forbidden transition, though not one that parity forbids. r²SCAN+rVV10 misplaces the f levels of La, so the transitions from or to them are unreliable.", "The remaining notes are on the crystal's structure and ground state.", "The ground state's band edges weren't searched for again with spin–orbit coupling, so its gap with that may be too wide.", "Where a spin is spread over several atoms, as here, the gap in r²SCAN+rVV10 was typically about half of HSE06's in our tests."]}, "run_times": {"this_property": ["HSE06 single point with band energies, 2 runs (40 atoms, 4 k-points, bands at 3 k-points, spin-polarised): 2.7 to 3.7 min each on 32 vCPUs (AMD EPYC).", "PBEsol+U single point, 4 runs (40 atoms, 4 k-points, spin-polarised): 22 to 48 s each on 4 vCPUs (AMD EPYC), summing to 2.3 min.", "PBEsol+U search for the lowest filling of the orbitals (40 atoms, 4 k-points, spin-polarised, light settings): 91 s on 4 vCPUs (AMD EPYC).", "r²SCAN+rVV10 single point with independent-particle optics (40 atoms, 32 k-points, 721 bands, k·p interpolation between the k-points, spin-polarised): 6.5 min on 16 vCPUs (AMD EPYC).", "r²SCAN+rVV10 single point with independent-particle optics (40 atoms, 32 k-points, 1 k-point for the optics, 225 empty bands, spin-polarised): 3.6 min on 16 vCPUs (AMD EPYC).", "Together these used 6.4 vCPU-hours."]}}